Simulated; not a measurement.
{"material": "amorphous Ga₁O₁.₀₉N₀.₂₇ on Ge", "family": "amorphous insulators on silicon, germanium and other cubic channels", "design": {"channel": "Ge", "host": "Ga", "guest": null, "share": 0.4, "nitrogen": 0.2}, "what": "one periodic stack of amorphous Ga₁O₁.₀₉N₀.₂₇ and Ge(001), with two interfaces", "formula": "Ga67Ge88N21O85", "method": "A stack is periodic, with two abrupt interfaces on Ge(001), and has no native oxide, interlayer, hydrogen or fixed charge. The insulator has just enough extra anions to take the electrons of the faces' cut bonds. The insulator was melted and quenched between the faces by the learned potential PET-MAD, with every mass set to 25 u, under restraints that keep the channel whole, its back bonds free of anions, the anions apart and the film unpolarised. Then r²SCAN relaxed it for up to about eight steps at one k-point, with the channel's inner planes held, and lined up the two sides by the potentials at their atoms. The insulator's edges are medians over 6 cells of the glass alone, which PET-MAD quenched and r²SCAN relaxed. They are from PBE0 with 1/ε∞ of exact exchange, in one snapshot of PET-MAD's zero-point and 300 K vibrations. The channel's edges are HSE06's at r²SCAN's lattice, with the valence edge raised as spin–orbit coupling raises r²SCAN's. The code is our DFT code, but for the channel's lattice and spin–orbit shift and the glass's ε∞, which are VASP's.", "check_against_measurements": {"summary": "This method failed its check, against internal photoemission from one group on 12 channels and photoemission from seven groups on silicon. Between channels, a change in the insulator's conduction edge over the channel's valence edge was 0.68 eV off (root mean square), where 0.5 was allowed and predicting no change gives 0.70. A change of insulator was 0.69 eV off for electrons, against 0.64, and 0.87 for holes, against 0.92. Without silica, both were about twice as far off as predicting no change. Against internal photoemission, the conduction edges of insulators other than silica lay 0.5 eV too low on silicon, on average, and 0.5 eV too high on germanium. Barriers for holes were 0.7 eV too high on average, and Al₂O₃'s and HfO₂'s on silicon 0.9 to 2.3 eV too high. Nine of the alloy channels weren't compared, SiGe among them. The channel's gap, which the barrier for electrons subtracts, is unchecked, as are the density, the permittivity and the bonds.", "properties": {}}, "caveats": ["The potential feels no long-range field, and it sets where the ions near the interface end up, and so the interface's dipole. Melting eight pairs again in r²SCAN moved their mean barriers by up to 0.7 eV, and the standard errors leave that out.", "A stack has a gap if r²SCAN gives it over 0.3 eV at its one k-point. The others are averaged in, and the mean is unsound if they are the majority.", "By our own rule, a cell is partly crystallised if its cations' strongest Bragg peak is over half a perfect crystal's. Glassy ones have 0.15 to 0.4 of it, and some lie between.", "The hybrid's gaps of these glasses can miss those of real films by about 2 eV either way. Silica's is 9.9 eV against a measured 8.9 (Afanas'ev and Stesmans, 2000)."], "this_stack": {"electron_barrier_ev": -0.015, "hole_barrier_ev": 3.029, "r2scan_gap_at_one_k_point_ev": 0.239}, "mean_of_all_stacks": {"electron_barrier_ev": 0.213, "hole_barrier_ev": 2.801, "percent_with_a_gap": 60.0}, "partly_crystallised": false, "strongest_bragg_peak_of_the_cations": 0.206, "mean_atom_of_the_channel_faces": {"bonds_to_insulator_anions": 1.938, "bonds_to_insulator_cations": 0.0, "bonds_along_the_face": 0.0, "share_with_under_four_bonds": 0.062}, "largest_force_left_ev_angstrom": 0.082, "quench_ps": 15.0, "structure_from_learned_potential": {"lattice_angstrom": [[11.361, 0.0, 0.0], [0.0, 11.361, 0.0], [0.0, 0.0, 33.708]], "sites_fractional": [["Ge", 0.0456, 0.0419, 0.4281], ["Ge", 0.26, 0.2543, 0.4215], ["Ge", 0.0595, 0.5672, 0.4192], ["Ge", 0.2706, 0.765, 0.4164], ["Ge", 0.4665, 0.9697, 0.4239], ["Ge", 0.7897, 0.28, 0.4258], ["Ge", 0.5299, 0.5381, 0.432], ["Ge", 0.7393, 0.758, 0.4202], ["Ge", 0.1381, 0.3897, 0.3814], ["Ge", 0.3774, 0.1234, 0.3799], ["Ge", 0.1346, 0.8923, 0.3799], ["Ge", 0.3909, 0.6254, 0.3798], ["Ge", 0.6304, 0.3862, 0.3886], ["Ge", 0.8865, 0.1283, 0.3847], ["Ge", 0.6171, 0.8805, 0.3781], ["Ge", 0.889, 0.646, 0.3808], ["Ge", 0.0056, 0.26, 0.3398], ["Ge", 0.256, 0.0073, 0.3357], ["Ge", 0.0081, 0.7643, 0.3372], ["Ge", 0.2594, 0.5053, 0.3374], ["Ge", 0.5083, 0.2539, 0.3414], ["Ge", 0.7525, 0.0058, 0.3399], ["Ge", 0.5041, 0.7522, 0.3359], ["Ge", 0.7589, 0.5063, 0.341], ["Ge", 0.125, 0.125, 0.2949], ["Ge", 0.375, 0.375, 0.2949], ["Ge", 0.125, 0.625, 0.2949], ["Ge", 0.375, 0.875, 0.2949], ["Ge", 0.625, 0.125, 0.2949], ["Ge", 0.875, 0.375, 0.2949], ["Ge", 0.625, 0.625, 0.2949], ["Ge", 0.875, 0.875, 0.2949], ["Ge", 0.0, 0.0, 0.2528], ["Ge", 0.25, 0.25, 0.2528], ["Ge", 0.0, 0.5, 0.2528], ["Ge", 0.25, 0.75, 0.2528], ["Ge", 0.5, 0.0, 0.2528], ["Ge", 0.75, 0.25, 0.2528], ["Ge", 0.5, 0.5, 0.2528], ["Ge", 0.75, 0.75, 0.2528], ["Ge", 0.125, 0.375, 0.2106], ["Ge", 0.375, 0.125, 0.2106], ["Ge", 0.125, 0.875, 0.2106], ["Ge", 0.375, 0.625, 0.2106], ["Ge", 0.625, 0.375, 0.2106], ["Ge", 0.875, 0.125, 0.2106], ["Ge", 0.625, 0.875, 0.2106], ["Ge", 0.875, 0.625, 0.2106], ["Ge", 0.0, 0.25, 0.1685], ["Ge", 0.25, 0.0, 0.1685], ["Ge", 0.0, 0.75, 0.1685], ["Ge", 0.25, 0.5, 0.1685], ["Ge", 0.5, 0.25, 0.1685], ["Ge", 0.75, 0.0, 0.1685], ["Ge", 0.5, 0.75, 0.1685], ["Ge", 0.75, 0.5, 0.1685], ["Ge", 0.125, 0.125, 0.1264], ["Ge", 0.375, 0.375, 0.1264], ["Ge", 0.125, 0.625, 0.1264], ["Ge", 0.375, 0.875, 0.1264], ["Ge", 0.625, 0.125, 0.1264], ["Ge", 0.875, 0.375, 0.1264], ["Ge", 0.625, 0.625, 0.1264], ["Ge", 0.875, 0.875, 0.1264], ["Ge", 0.0062, 0.9929, 0.0821], ["Ge", 0.2613, 0.2402, 0.0813], ["Ge", 0.0092, 0.4905, 0.0861], ["Ge", 0.2611, 0.7404, 0.0852], ["Ge", 0.4991, 0.0027, 0.0822], ["Ge", 0.7593, 0.2383, 0.0843], ["Ge", 0.5086, 0.4915, 0.0822], ["Ge", 0.7528, 0.7469, 0.0833], ["Ge", 0.1428, 0.3761, 0.0427], ["Ge", 0.3811, 0.1189, 0.0325], ["Ge", 0.1384, 0.8622, 0.044], ["Ge", 0.3865, 0.6203, 0.0407], ["Ge", 0.6366, 0.3578, 0.042], ["Ge", 0.8811, 0.1147, 0.0383], ["Ge", 0.6288, 0.8769, 0.0422], ["Ge", 0.8859, 0.6156, 0.0462], ["Ge", 0.9999, 0.2664, 0.0041], ["Ge", 0.264, 0.9594, 0.9949], ["Ge", 0.0303, 0.7152, 0.0056], ["Ge", 0.2452, 0.5173, 0.9973], ["Ge", 0.537, 0.2306, 0.9919], ["Ge", 0.7343, 0.0064, 0.9953], ["Ge", 0.4961, 0.7644, 0.9988], ["Ge", 0.7848, 0.4702, 0.0056], ["Ga", 0.2035, 0.3797, 0.5568], ["Ga", 0.6982, 0.3818, 0.9126], ["O", 0.7261, 0.8746, 0.6822], ["Ga", 0.6639, 0.5777, 0.5752], ["Ga", 0.5266, 0.3911, 0.7655], ["Ga", 0.1203, 0.9069, 0.542], ["Ga", 0.835, 0.4914, 0.6476], ["Ga", 0.6434, 0.8723, 0.9132], ["O", 0.5158, 0.9651, 0.8056], ["Ga", 0.7543, 0.6584, 0.7264], ["Ga", 0.4262, 0.6129, 0.709], ["Ga", 0.6489, 0.9409, 0.4892], ["Ga", 0.3961, 0.7758, 0.919], ["N", 0.7493, 0.4521, 0.598], ["O", 0.0457, 0.2365, 0.9536], ["O", 0.3673, 0.3619, 0.7674], ["Ga", 0.7505, 0.3655, 0.72], ["O", 0.5029, 0.5659, 0.5741], ["Ga", 0.2735, 0.1297, 0.8435], ["O", 0.8872, 0.084, 0.7064], ["O", 0.483, 0.7451, 0.6819], ["O", 0.9027, 0.3799, 0.9854], ["Ga", 0.1449, 0.0223, 0.765], ["Ga", 0.5145, 0.0064, 0.8579], ["Ga", 0.022, 0.1478, 0.8503], ["O", 0.0089, 0.5594, 0.7288], ["Ga", 0.2328, 0.6296, 0.8737], ["N", 0.1728, 0.9948, 0.9544], ["Ga", 0.9686, 0.4168, 0.4931], ["Ga", 0.2376, 0.6948, 0.5715], ["O", 0.6232, 0.1053, 0.9776], ["O", 0.9784, 0.4687, 0.6214], ["Ga", 0.9876, 0.8684, 0.6149], ["O", 0.5082, 0.5215, 0.4832], ["O", 0.5452, 0.0356, 0.464], ["Ga", 0.1771, 0.1471, 0.932], ["Ga", 0.8134, 0.0805, 0.5715], ["Ga", 0.979, 0.4751, 0.8597], ["Ga", 0.491, 0.5474, 0.8582], ["O", 0.1065, 0.7193, 0.7956], ["O", 0.3073, 0.2258, 0.9445], ["O", 0.3316, 0.4212, 0.5284], ["Ga", 0.4222, 0.554, 0.5265], ["N", 0.7522, 0.0348, 0.7754], ["N", 0.126, 0.6733, 0.6655], ["N", 0.8046, 0.3326, 0.6671], ["Ga", 0.8853, 0.9004, 0.4956], ["O", 0.8592, 0.4474, 0.8993], ["Ga", 0.935, 0.3161, 0.9211], ["Ga", 0.1186, 0.5487, 0.6296], ["Ga", 0.7705, 0.6951, 0.8455], ["Ga", 0.2555, 0.6698, 0.7832], ["O", 0.6065, 0.6682, 0.8323], ["O", 0.5607, 0.2264, 0.787], ["Ga", 0.2886, 0.2692, 0.7325], ["Ga", 0.5762, 0.8617, 0.7073], ["O", 0.9909, 0.8015, 0.5237], ["O", 0.167, 0.668, 0.4402], ["O", 0.5864, 0.3498, 0.7146], ["Ga", 0.668, 0.8178, 0.5579], ["Ga", 0.3256, 0.9932, 0.7033], ["Ga", 0.5421, 0.6865, 0.7839], ["O", 0.4024, 0.3801, 0.8717], ["O", 0.2215, 0.2752, 0.8205], ["Ga", 0.8995, 0.403, 0.577], ["Ga", 0.9238, 0.5243, 0.7754], ["O", 0.7427, 0.6753, 0.5376], ["O", 0.535, 0.3171, 0.9475], ["O", 0.3928, 0.6289, 0.8945], ["O", 0.7144, 0.5035, 0.9605], ["O", 0.9363, 0.5141, 0.5394], ["O", 0.1477, 0.3533, 0.7374], ["Ga", 0.4819, 0.3667, 0.6691], ["Ga", 0.3808, 0.9226, 0.7761], ["Ga", 0.7602, 0.7591, 0.6418], ["Ga", 0.9039, 0.6781, 0.5476], ["N", 0.0338, 0.1438, 0.7911], ["Ga", 0.6623, 0.6286, 0.9294], ["O", 0.7743, 0.5077, 0.7494], ["Ga", 0.7471, 0.139, 0.8894], ["N", 0.5562, 0.7433, 0.9493], ["Ga", 0.208, 0.2863, 0.6475], ["Ga", 0.9812, 0.695, 0.6918], ["N", 0.1337, 0.8216, 0.5912], ["Ga", 0.3825, 0.3542, 0.927], ["O", 0.1337, 0.6193, 0.982], ["N", 0.7673, 0.8572, 0.4613], ["Ga", 0.3111, 0.4092, 0.8217], ["N", 0.6743, 0.9974, 0.8728], ["O", 0.2804, 0.9344, 0.5317], ["N", 0.1537, 0.0833, 0.879], ["O", 0.8762, 0.5863, 0.8249], ["O", 0.059, 0.2086, 0.6547], ["Ga", 0.7801, 0.9775, 0.8275], ["N", 0.3081, 0.5706, 0.825], ["O", 0.6904, 0.1617, 0.5938], ["Ga", 0.9273, 0.2273, 0.6855], ["O", 0.8596, 0.3153, 0.4706], ["N", 0.633, 0.7313, 0.6072], ["Ga", 0.4848, 0.6673, 0.6265], ["O", 0.3669, 0.8424, 0.9763], ["O", 0.4274, 0.0799, 0.588], ["O", 0.9931, 0.8793, 0.8922], ["O", 0.5408, 0.4323, 0.8184], ["O", 0.5356, 0.2703, 0.531], ["O", 0.9599, 0.8543, 0.6692], ["O", 0.2677, 0.0152, 0.8049], ["Ga", 0.2953, 0.0912, 0.5599], ["O", 0.61, 0.5116, 0.8952], ["O", 0.8459, 0.8261, 0.8201], ["O", 0.9986, 0.9394, 0.7561], ["O", 0.8809, 0.2852, 0.7404], ["O", 0.6477, 0.6418, 0.4374], ["Ga", 0.7046, 0.3026, 0.6219], ["N", 0.1411, 0.1616, 0.446], ["O", 0.6586, 0.2695, 0.8721], ["O", 0.1884, 0.4407, 0.6635], ["O", 0.1801, 0.5389, 0.5787], ["O", 0.2944, 0.1868, 0.5161], ["O", 0.2418, 0.7902, 0.8956], ["N", 0.3795, 0.3245, 0.4455], ["O", 0.4622, 0.5275, 0.6628], ["O", 0.5445, 0.8478, 0.5218], ["O", 0.329, 0.693, 0.5261], ["O", 0.7928, 0.2375, 0.9303], ["Ga", 0.3869, 0.839, 0.5046], ["O", 0.4312, 0.1469, 0.8574], ["Ga", 0.5286, 0.2782, 0.841], ["O", 0.2379, 0.1191, 0.7281], ["O", 0.3187, 0.4787, 0.9545], ["O", 0.1112, 0.0751, 0.5479], ["Ga", 0.1373, 0.1756, 0.5007], ["O", 0.8785, 0.7552, 0.5989], ["O", 0.8888, 0.7558, 0.738], ["O", 0.0979, 0.5536, 0.8839], ["N", 0.3699, 0.8551, 0.4488], ["O", 0.2704, 0.9479, 0.6561], ["O", 0.278, 0.5976, 0.7323], ["O", 0.912, 0.2388, 0.5753], ["N", 0.2009, 0.2499, 0.5932], ["Ga", 0.0489, 0.1654, 0.5965], ["Ga", 0.9758, 0.8038, 0.7859], ["O", 0.7658, 0.9368, 0.9488], ["O", 0.9872, 0.5432, 0.4639], ["O", 0.5212, 0.5579, 0.7495], ["O", 0.0857, 0.3286, 0.5183], ["O", 0.8716, 0.0939, 0.8557], ["Ga", 0.1555, 0.5065, 0.7132], ["O", 0.2466, 0.8993, 0.7416], ["O", 0.3342, 0.7138, 0.6157], ["Ga", 0.8749, 0.9229, 0.7114], ["O", 0.9269, 0.7645, 0.9721], ["Ga", 0.2192, 0.8024, 0.6451], ["O", 0.0129, 0.2991, 0.8729], ["Ga", 0.8852, 0.1252, 0.763], ["Ga", 0.4109, 0.2966, 0.4984], ["Ga", 0.529, 0.1955, 0.5775], ["O", 0.9435, 0.0256, 0.6021], ["Ga", 0.5899, 0.0721, 0.7683], ["O", 0.4797, 0.8998, 0.8971], ["Ga", 0.0875, 0.2979, 0.7856], ["O", 0.6427, 0.7586, 0.7471], ["O", 0.3973, 0.7598, 0.7812], ["Ga", 0.1421, 0.9197, 0.904], ["N", 0.8179, 0.6339, 0.6743], ["O", 0.347, 0.2788, 0.6805], ["Ga", 0.8859, 0.8205, 0.9244], ["N", 0.7627, 0.9574, 0.5364], ["N", 0.4844, 0.9868, 0.7282], ["N", 0.7547, 0.7409, 0.8997], ["O", 0.0041, 0.9982, 0.478], ["O", 0.5425, 0.299, 0.6252], ["O", 0.0147, 0.4271, 0.8053]]}, "structure_after_r2scan": {"lattice_angstrom": [[11.361, 0.0, 0.0], [0.0, 11.361, 0.0], [0.0, 0.0, 33.708]], "sites_fractional": [["Ge", 0.039, 0.0361, 0.4297], ["Ge", 0.2512, 0.2546, 0.422], ["Ge", 0.0478, 0.567, 0.4184], ["Ge", 0.2606, 0.7613, 0.4127], ["Ge", 0.4541, 0.9701, 0.4211], ["Ge", 0.7783, 0.2792, 0.4212], ["Ge", 0.5147, 0.5369, 0.4313], ["Ge", 0.7238, 0.754, 0.4188], ["Ge", 0.1293, 0.3885, 0.3823], ["Ge", 0.3636, 0.1246, 0.3794], ["Ge", 0.1267, 0.892, 0.3795], ["Ge", 0.383, 0.6238, 0.3783], ["Ge", 0.6159, 0.3861, 0.3878], ["Ge", 0.8813, 0.1228, 0.3845], ["Ge", 0.607, 0.8791, 0.3772], ["Ge", 0.8812, 0.6494, 0.3806], ["Ge", 0.0032, 0.2567, 0.3395], ["Ge", 0.2513, 0.004, 0.3348], ["Ge", 0.0039, 0.7621, 0.3364], ["Ge", 0.2535, 0.5004, 0.3369], ["Ge", 0.502, 0.2496, 0.3405], ["Ge", 0.7482, 0.0013, 0.3391], ["Ge", 0.4993, 0.7485, 0.3346], ["Ge", 0.7553, 0.5042, 0.3411], ["Ge", 0.125, 0.125, 0.2949], ["Ge", 0.375, 0.375, 0.2949], ["Ge", 0.125, 0.625, 0.2949], ["Ge", 0.375, 0.875, 0.2949], ["Ge", 0.625, 0.125, 0.2949], ["Ge", 0.875, 0.375, 0.2949], ["Ge", 0.625, 0.625, 0.2949], ["Ge", 0.875, 0.875, 0.2949], ["Ge", 0.0, 0.0, 0.2528], ["Ge", 0.25, 0.25, 0.2528], ["Ge", 0.0, 0.5, 0.2528], ["Ge", 0.25, 0.75, 0.2528], ["Ge", 0.5, 0.0, 0.2528], ["Ge", 0.75, 0.25, 0.2528], ["Ge", 0.5, 0.5, 0.2528], ["Ge", 0.75, 0.75, 0.2528], ["Ge", 0.125, 0.375, 0.2106], ["Ge", 0.375, 0.125, 0.2106], ["Ge", 0.125, 0.875, 0.2106], ["Ge", 0.375, 0.625, 0.2106], ["Ge", 0.625, 0.375, 0.2106], ["Ge", 0.875, 0.125, 0.2106], ["Ge", 0.625, 0.875, 0.2106], ["Ge", 0.875, 0.625, 0.2106], ["Ge", 0.0, 0.25, 0.1685], ["Ge", 0.25, 0.0, 0.1685], ["Ge", 0.0, 0.75, 0.1685], ["Ge", 0.25, 0.5, 0.1685], ["Ge", 0.5, 0.25, 0.1685], ["Ge", 0.75, 0.0, 0.1685], ["Ge", 0.5, 0.75, 0.1685], ["Ge", 0.75, 0.5, 0.1685], ["Ge", 0.125, 0.125, 0.1264], ["Ge", 0.375, 0.375, 0.1264], ["Ge", 0.125, 0.625, 0.1264], ["Ge", 0.375, 0.875, 0.1264], ["Ge", 0.625, 0.125, 0.1264], ["Ge", 0.875, 0.375, 0.1264], ["Ge", 0.625, 0.625, 0.1264], ["Ge", 0.875, 0.875, 0.1264], ["Ge", 0.0006, 0.9967, 0.0824], ["Ge", 0.2548, 0.2447, 0.0813], ["Ge", 0.0028, 0.4949, 0.0857], ["Ge", 0.2552, 0.7447, 0.0851], ["Ge", 0.4942, 0.0065, 0.0821], ["Ge", 0.7544, 0.2412, 0.084], ["Ge", 0.5035, 0.4951, 0.0827], ["Ge", 0.7479, 0.75, 0.0833], ["Ge", 0.1317, 0.3778, 0.0416], ["Ge", 0.3687, 0.1197, 0.0322], ["Ge", 0.1268, 0.8637, 0.0437], ["Ge", 0.3768, 0.6208, 0.0406], ["Ge", 0.6274, 0.36, 0.042], ["Ge", 0.8713, 0.1148, 0.0372], ["Ge", 0.6175, 0.8761, 0.0416], ["Ge", 0.8767, 0.6182, 0.045], ["Ge", 0.9851, 0.2699, 0.0034], ["Ge", 0.2477, 0.962, 0.9946], ["Ge", 0.0181, 0.7187, 0.0041], ["Ge", 0.2328, 0.5211, 0.9976], ["Ge", 0.5238, 0.2322, 0.9926], ["Ge", 0.7185, 0.0077, 0.9949], ["Ge", 0.4785, 0.7675, 0.9986], ["Ge", 0.7716, 0.4733, 0.005], ["Ga", 0.173, 0.3949, 0.5568], ["Ga", 0.6691, 0.3803, 0.9135], ["O", 0.6831, 0.8805, 0.6825], ["Ga", 0.6301, 0.5822, 0.5755], ["Ga", 0.4899, 0.3945, 0.7649], ["Ga", 0.0847, 0.9158, 0.5331], ["Ga", 0.7993, 0.4961, 0.6462], ["Ga", 0.6162, 0.8725, 0.9131], ["O", 0.4808, 0.9672, 0.8056], ["Ga", 0.7172, 0.6624, 0.7249], ["Ga", 0.3868, 0.6167, 0.7078], ["Ga", 0.6243, 0.9427, 0.4882], ["Ga", 0.3696, 0.7746, 0.9191], ["N", 0.713, 0.4536, 0.5973], ["O", 0.0238, 0.2372, 0.9524], ["O", 0.3307, 0.3671, 0.7669], ["Ga", 0.7139, 0.3696, 0.7192], ["O", 0.4693, 0.5748, 0.5738], ["Ga", 0.2422, 0.132, 0.8431], ["O", 0.8483, 0.0882, 0.7056], ["O", 0.4422, 0.7502, 0.6812], ["O", 0.8867, 0.3817, 0.9832], ["Ga", 0.1094, 0.0254, 0.7645], ["Ga", 0.4825, 0.0073, 0.8582], ["Ga", 0.9905, 0.1471, 0.851], ["O", 0.9717, 0.5649, 0.7278], ["Ga", 0.2025, 0.632, 0.8733], ["N", 0.1553, 0.9967, 0.9539], ["Ga", 0.9451, 0.4215, 0.4911], ["Ga", 0.2052, 0.7066, 0.5684], ["O", 0.6073, 0.1063, 0.9775], ["O", 0.9412, 0.4781, 0.6188], ["Ga", 0.9576, 0.8697, 0.6101], ["O", 0.4883, 0.5417, 0.4828], ["O", 0.5256, 0.0392, 0.4621], ["Ga", 0.1545, 0.1487, 0.9316], ["Ga", 0.7839, 0.0865, 0.5701], ["Ga", 0.9465, 0.4761, 0.8593], ["Ga", 0.4682, 0.547, 0.8588], ["O", 0.068, 0.7238, 0.7926], ["O", 0.2856, 0.227, 0.9432], ["O", 0.3052, 0.4264, 0.5287], ["Ga", 0.3934, 0.5592, 0.5251], ["N", 0.7163, 0.0384, 0.7751], ["N", 0.0813, 0.696, 0.6595], ["N", 0.7689, 0.3379, 0.6665], ["Ga", 0.8582, 0.894, 0.495], ["O", 0.8297, 0.4486, 0.8989], ["Ga", 0.9086, 0.3198, 0.9218], ["Ga", 0.08, 0.5613, 0.6281], ["Ga", 0.7389, 0.6981, 0.8447], ["Ga", 0.2174, 0.6731, 0.7823], ["O", 0.5745, 0.6698, 0.8314], ["O", 0.5242, 0.2294, 0.786], ["Ga", 0.2529, 0.2725, 0.7325], ["Ga", 0.5363, 0.8645, 0.7072], ["O", 0.958, 0.7897, 0.5213], ["O", 0.1606, 0.6633, 0.4378], ["O", 0.5497, 0.3553, 0.7136], ["Ga", 0.6385, 0.8204, 0.5574], ["Ga", 0.2885, 0.9979, 0.7029], ["Ga", 0.5042, 0.6876, 0.7836], ["O", 0.3749, 0.3829, 0.8712], ["O", 0.1896, 0.2778, 0.8204], ["Ga", 0.8627, 0.404, 0.5757], ["Ga", 0.887, 0.5265, 0.7748], ["O", 0.7065, 0.676, 0.5366], ["O", 0.517, 0.3179, 0.9472], ["O", 0.3655, 0.6307, 0.892], ["O", 0.6937, 0.5062, 0.961], ["O", 0.8957, 0.5104, 0.5364], ["O", 0.1098, 0.3528, 0.7379], ["Ga", 0.4438, 0.372, 0.6685], ["Ga", 0.345, 0.9255, 0.7758], ["Ga", 0.734, 0.7699, 0.6414], ["Ga", 0.8682, 0.6739, 0.5456], ["N", 0.999, 0.1449, 0.791], ["Ga", 0.641, 0.6292, 0.9295], ["O", 0.7387, 0.512, 0.7481], ["Ga", 0.717, 0.1409, 0.8892], ["N", 0.5327, 0.7437, 0.9482], ["Ga", 0.1633, 0.3016, 0.6479], ["Ga", 0.9429, 0.7003, 0.6896], ["N", 0.1052, 0.8381, 0.585], ["Ga", 0.3625, 0.3552, 0.9273], ["O", 0.1249, 0.6251, 0.9813], ["N", 0.7416, 0.8576, 0.46], ["Ga", 0.2778, 0.4132, 0.8222], ["N", 0.6425, 0.9993, 0.8728], ["O", 0.2503, 0.9313, 0.5237], ["N", 0.1244, 0.085, 0.8789], ["O", 0.8412, 0.5879, 0.824], ["O", 0.0217, 0.2135, 0.6547], ["Ga", 0.7461, 0.9801, 0.8271], ["N", 0.2675, 0.5732, 0.8235], ["O", 0.6596, 0.162, 0.5946], ["Ga", 0.8899, 0.2311, 0.6851], ["O", 0.8461, 0.3175, 0.4657], ["N", 0.6034, 0.7369, 0.6072], ["Ga", 0.4509, 0.6772, 0.6255], ["O", 0.3478, 0.843, 0.9765], ["O", 0.3968, 0.0734, 0.5863], ["O", 0.9662, 0.886, 0.891], ["O", 0.5108, 0.4356, 0.8175], ["O", 0.5119, 0.2749, 0.5337], ["O", 0.899, 0.8572, 0.6629], ["O", 0.2331, 0.0186, 0.8041], ["Ga", 0.2759, 0.0707, 0.5531], ["O", 0.585, 0.5128, 0.8957], ["O", 0.8106, 0.8289, 0.8182], ["O", 0.9632, 0.9443, 0.7533], ["O", 0.8422, 0.2876, 0.7401], ["O", 0.6475, 0.6234, 0.4325], ["Ga", 0.6678, 0.3057, 0.6218], ["N", 0.1287, 0.159, 0.4471], ["O", 0.6284, 0.2707, 0.8714], ["O", 0.1422, 0.4554, 0.6646], ["O", 0.1449, 0.5532, 0.5774], ["O", 0.2772, 0.1901, 0.517], ["O", 0.2132, 0.7895, 0.8965], ["N", 0.3666, 0.3302, 0.447], ["O", 0.4245, 0.5324, 0.6614], ["O", 0.5169, 0.8536, 0.521], ["O", 0.3004, 0.6966, 0.5239], ["O", 0.7662, 0.2394, 0.9296], ["Ga", 0.3643, 0.8345, 0.5003], ["O", 0.3999, 0.1485, 0.8567], ["Ga", 0.498, 0.2806, 0.8405], ["O", 0.202, 0.1233, 0.7276], ["O", 0.3037, 0.4821, 0.9541], ["O", 0.0949, 0.083, 0.547], ["Ga", 0.1213, 0.1888, 0.501], ["O", 0.8485, 0.7545, 0.5955], ["O", 0.8509, 0.7631, 0.7354], ["O", 0.0666, 0.5551, 0.8826], ["N", 0.3609, 0.8504, 0.445], ["O", 0.2355, 0.9587, 0.655], ["O", 0.2372, 0.6039, 0.7305], ["O", 0.8803, 0.2411, 0.5716], ["N", 0.1562, 0.2752, 0.594], ["Ga", 0.0208, 0.1727, 0.594], ["Ga", 0.9386, 0.8093, 0.7832], ["O", 0.7433, 0.9362, 0.9479], ["O", 0.9764, 0.5489, 0.4637], ["O", 0.48, 0.5609, 0.7488], ["O", 0.0643, 0.3377, 0.5163], ["O", 0.8393, 0.0953, 0.8547], ["Ga", 0.1169, 0.5043, 0.716], ["O", 0.2105, 0.9029, 0.7407], ["O", 0.3016, 0.7262, 0.6131], ["Ga", 0.8327, 0.9281, 0.7093], ["O", 0.9172, 0.7674, 0.9694], ["Ga", 0.186, 0.816, 0.6409], ["O", 0.9813, 0.3, 0.8723], ["Ga", 0.8499, 0.1279, 0.7626], ["Ga", 0.3907, 0.3015, 0.4997], ["Ga", 0.4961, 0.1937, 0.5787], ["O", 0.9171, 0.0301, 0.5984], ["Ga", 0.5537, 0.0739, 0.7685], ["O", 0.4505, 0.8986, 0.8966], ["Ga", 0.0533, 0.2987, 0.7871], ["O", 0.6038, 0.759, 0.7463], ["O", 0.3601, 0.7627, 0.7808], ["Ga", 0.1153, 0.9211, 0.9047], ["N", 0.7815, 0.6375, 0.6731], ["O", 0.305, 0.2921, 0.6802], ["Ga", 0.8611, 0.8226, 0.9234], ["N", 0.736, 0.9595, 0.5352], ["N", 0.4462, 0.9904, 0.7285], ["N", 0.7294, 0.7425, 0.8988], ["O", 0.9963, 0.9781, 0.4808], ["O", 0.506, 0.2975, 0.6259], ["O", 0.9786, 0.4292, 0.8044]]}, "definitions": "The barrier for holes is the channel's valence edge less the insulator's, and that for electrons is the insulator's conduction edge less the channel's. By our own rule, the glass's valence edge passes over one filled level for every 20 anions, which in oxides usually puts it 0.2 to 0.7 eV under the highest, and with nitrogen can put it further. Its conduction edge passes over up to as many empty levels that are spread over fewer than ten atoms.", "run_times": ["r²SCAN and HSE06 on the channel's crystal in our DFT code (8 atoms): 44 s on 16 vCPUs (Intel Xeon).", "melt, quench and vibrations of the glass with PET-MAD, 6 runs (130 atoms): 6,587 to 6,992 s each on 4 vCPUs (AMD EPYC).", "r²SCAN relaxation of the glass in our DFT code, 6 runs (130 atoms): 190 to 612 s each on 16 vCPUs (AMD EPYC, Intel Xeon).", "levels of the glass in our DFT code, once with HSE06 and twice with dielectric-dependent PBE0, 6 runs (130 atoms): 542 to 1,882 s each on 16 vCPUs (AMD EPYC, Intel Xeon).", "melt and quench of the insulator on the channel with PET-MAD, 10 runs (261 atoms): 1,251 to 1,640 s each on 16 vCPUs (AMD EPYC).", "r²SCAN relaxation of the stack in our DFT code, 10 runs (261 atoms): 333 to 1,346 s each on 16 vCPUs (AMD EPYC, Intel Xeon)."]}